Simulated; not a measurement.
{"formula": "TlAgSbTe3", "space_group": "P2_1/m", "property": "relaxed structure and formation energy", "method": {"name": "r²SCAN+rVV10", "program": "our DFT code"}, "notes": ["A learned potential took the relaxation's first steps, and DFT finished it. No distortion of lower symmetry was looked for, except any that an order of spins or orbitals brings, so the crystal may be unstable against one.", "The values with spin–orbit coupling rest on a further run, with no atom moved. All the others leave it out. In our tests on six compounds, our DFT code and VASP differed by 0.01 eV per atom on average in the coupling's effect on the formation energy.", "The hull is built from a list of measured and predicted phases of these elements, in the same method. Most of those were relaxed by a learned potential and then loosely by DFT, which in a few left the potential's cell as it was.", "In our tests the cohesive energies of 22 transition metals missed by 0.4 eV per atom on average, and a compound carries its elements' errors in proportion.", "Without spin–orbit coupling, which lowers free atoms of Tl, Pb, Bi and Po, the cohesive energy is too high.", "The states at the Fermi level are averaged over about 0.1 eV.", "A label such as Te1 counts that element's sites, in the structure's order.", "The formation energy is relative to hcp Tl, fcc Ag, rhombohedral Sb and trigonal Te.", "Our list of phases has no other structure of this formula, so none was compared."], "structure": {"cell": {"a": 9.246, "b": 4.249, "c": 9.822, "beta": 104.06}, "sites": [["Tl", "2e", 0.191, 0.25, 0.2591], ["Ag", "2e", 0.0665, 0.25, 0.5858], ["Sb", "2e", 0.6701, 0.25, 0.1362], ["Te", "2e", 0.1068, 0.25, 0.8834], ["Te", "2e", 0.5537, 0.25, 0.8271], ["Te", "2e", 0.7496, 0.25, 0.4603]], "relaxed_in": "r²SCAN+rVV10", "before_relaxation": {"source": "a calculated one from the Alexandria database", "space_group": "P2_1/m", "cell": {"a": 9.506, "b": 4.28, "c": 9.943, "beta": 104.48}, "sites": [["Tl", "2e", 0.1953, 0.25, 0.2609], ["Ag", "2e", 0.0658, 0.25, 0.5907], ["Sb", "2e", 0.6712, 0.25, 0.1335], ["Te", "2e", 0.1083, 0.25, 0.8868], ["Te", "2e", 0.5485, 0.25, 0.8277], ["Te", "2e", 0.7563, 0.25, 0.4609]]}}, "values": {"formation_energy_eV_per_atom": -0.142, "energy_above_hull_meV_per_atom": 44, "cohesive_energy_eV_per_atom": 2.78, "band_gap_eV": 0.0, "states_at_fermi_level_per_eV_per_atom": 0.41, "unenhanced_sommerfeld_coefficient_mJ_per_K2_per_mol_of_atoms": 0.97, "density_g_per_cm3": 7.25, "volume_Å3_per_atom": 31.19, "magnetic_order": "none", "formation_energy_with_spin_orbit_eV_per_atom": -0.122, "band_gap_with_spin_orbit_eV": 0.0, "states_at_fermi_level_with_spin_orbit_per_eV_per_atom": 0.42, "dimensions_of_bonding": 3, "is_polar": false, "nearest_neighbours_Å": {"Ag–Ag": 2.8, "Ag–Te": 2.83, "Sb–Te": 2.96, "Tl–Te": 3.42}, "neighbours": {"Tl": "7 Te at 3.42 to 3.58 Å and 3 Ag (1 at 3.66 and 2 at 3.78 Å)", "Ag": "2 Ag at 2.80 Å, 4 Te (2 at 2.83, 1 at 2.86 and 1 at 2.89 Å) and 3 Tl (1 at 3.66 and 2 at 3.78 Å) [AgTe₄ tetrahedron, angles 97 to 121°]", "Sb": "6 Te at 2.96 to 3.09 Å [SbTe₆ octahedron, angles 83 to 94°]", "Te1": "1 Ag at 2.86 Å, 2 Sb at 3.00 Å and 3 Tl (2 at 3.49 and 1 at 3.58 Å)", "Te2": "3 Sb (1 at 2.96 and 2 at 3.05 Å) and 2 Tl at 3.43 Å", "Te3": "3 Ag (2 at 2.83 and 1 at 2.89 Å), 1 Sb at 3.09 Å and 2 Tl at 3.42 Å"}, "shortest_distances_of_other_pairs_Å": {"Ag–Sb": 3.83}, "lowest_mixture_of_other_formulas": [{"formula": "TlSbTe2", "space_group": "R-3m", "share_of_atoms": 0.524, "formation_energy_eV_per_atom": -0.243, "structure_is_from": "the Materials Project"}, {"formula": "Tl4Ag18Te11", "space_group": "I4mm", "share_of_atoms": 0.295, "formation_energy_eV_per_atom": -0.154, "structure_is_from": "the Materials Project"}, {"formula": "AgSb6Te10", "space_group": "R-3m", "share_of_atoms": 0.101, "formation_energy_eV_per_atom": -0.124, "structure_is_by_analogy": true}, {"formula": "Te", "share_of_atoms": 0.08}], "energy_above_that_mixture_meV_per_atom": 44}, "notes_on_the_results": {"notes": ["Through its 7 Te, Tl shares faces with 2 Tl, edges with 2 Tl, 3 Ag and 4 Sb, and corners with 3 Ag and 6 Sb. Through its 4 Te, Ag shares edges with 3 Tl, 2 Ag and 2 Sb, and corners with 3 Tl, 2 Ag (Ag–Te–Ag 97°) and 1 Sb. Through its 6 Te, Sb shares edges with 4 Tl, 2 Ag and 4 Sb, and corners with 6 Tl and 1 Ag.", "No lower state came from starting with parallel spins."], "on_the_method": {"known_error": "On compounds with a large volume per atom in our tests, it missed measured formation enthalpies by 0.06 eV per atom and volumes by 1.7% on average. Its competing phases and elements may have used any of our builds. Put on one zero, their energies agreed within 0.13 meV per atom in nine of ten, but about one magnetic run in fifty ended in another state."}}, "run_times": {"relaxation_and_ground_state": ["The learned potential PET-MAD, first guess at the structure, which DFT may not use (12 atoms): 10 s on 4 vCPUs (AMD EPYC).", "Our DFT code, r²SCAN+rVV10 single point, 2 runs (12 atoms): 22 s (80 k-points, light settings) and 30 s (24 k-points, spin-polarised) on 4 vCPUs (Intel Xeon).", "Our DFT code, r²SCAN+rVV10 single point, 2 runs (12 atoms, 80 k-points, spin-polarised, light settings): 10 to 22 s each on 16 vCPUs (Intel Xeon).", "Our DFT code, r²SCAN+rVV10 relaxation, 2 runs (12 atoms): 35 s (240 k-points, 5 steps) and 51 s (100 k-points, 11 steps) on 16 vCPUs (Intel Xeon).", "Our DFT code, r²SCAN+rVV10 single point with band energies (12 atoms, 120 k-points, bands at 198 k-points): 40 s on 16 vCPUs (Intel Xeon).", "Our DFT code, r²SCAN+rVV10 single point with density of states (12 atoms, 48 k-points, 384-point k-mesh for the density of states): 16 s on 16 vCPUs (Intel Xeon).", "Our DFT code, r²SCAN+rVV10+SOC single point with density of states (12 atoms, 48 k-points, 384-point k-mesh for the density of states): 1.7 min on 16 vCPUs (Intel Xeon).", "Together these used 78 vCPU-minutes."]}}